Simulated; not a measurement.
{"title": "Later ligand exchange, on hydroxylated α-Al₂O₃(0001), with 15.3 bridging OH per nm²: first AlMe₂(OiPr) monomer binds at O–H and loses Me as CH₄; and in this step the grafted group loses Me as CH₄ to another O–H", "sort": "later ligand exchange", "process": "Steps of this sort occur in a precursor's half-cycle of atomic layer deposition. These molecules and this surface are one of many combinations that were calculated for comparison, and need not be a working process.", "equation": "O–H* + O–AlMe(OiPr)* → (O)₂Al(OiPr)* + CH₄", "notation": "A star marks what is bound to the surface. The atoms before a grafted atom count the surface's hydrogens that its ligands have taken, and it may be bonded to more. Me is methyl and OiPr is isopropoxo.", "surface": "hydroxylated α-Al₂O₃(0001), with 15.3 bridging OH per nm², carrying the product of O–H* + AlMe₂(OiPr) → O–AlMe(OiPr)* + CH₄. Its Al atom is bonded to one O and one OH of the face's own", "molecules": ["AlMe₂(OiPr), isopropoxodimethylaluminium (DMAI)", "CH₄, methane"], "series": [{"series": "on several surfaces: first AlMe₂(OiPr) monomer binds at X–H and loses Me as CH₄; and in this step the grafted group loses Me as CH₄ to another X–H", "what_changes": "the surface", "here": "hydroxylated α-Al₂O₃(0001), with 15.3 bridging OH per nm²"}, {"series": "on hydroxylated α-Al₂O₃(0001), with 15.3 bridging OH per nm²: first a precursor of Al binds at O–H and loses Me as CH₄; and in this step the grafted group loses Me as CH₄ to another O–H", "what_changes": "the rest of the precursor", "here": "AlMe₂(OiPr) monomer"}, {"series": "on hydroxylated α-Al₂O₃(0001), with 15.3 bridging OH per nm²: AlMe₂(OiPr) monomer loses one Me after another, the first as it arrives from the gas", "what_changes": "the number of ligands already lost", "here": 1}], "method": {"slab": "The slab was cut from the bulk crystal, with 4 Al–O₃–Al layers, of which the lowest is held. Each outer Al was replaced by three H. Its back is bare and relaxed. The cell has r²SCAN+rVV10's own lattice constants. For this record DFT relaxed all but the 35 held atoms of the slab's 169 (Al₅₀C₄H₃₀O₈₅), in a periodic cell of 12.58 by 12.58 Å at 120° (1.37 nm²) that is 25 Å high.", "dft": "Plane-wave PAW DFT in our DFT code, with a cutoff of 540 eV (around which the plane waves fade out), the Γ point alone, Gaussian smearing of 0.01 eV and a dipole correction. Each gas is one molecule in a box, at the same cutoff. Structures were converged on r²SCAN+rVV10's own forces, to 0.03 eV/Å unless a doubt says otherwise, by our optimiser, in which a learned potential only chooses the next point. Each energy is then a single point with a search for lower electronic states, magnetic ones included. The values in HSE06-D3(BJ), rev-vdW-DF2, RPBE and ωB97M-V are such single points on r²SCAN+rVV10's structures, and not those methods' own minima or saddles. RPBE has no dispersion term, so can put a state that dispersion binds, as it does a large adsorbed molecule, far too high.", "search": "Paths were searched with the potential PET-MAD (PET-MAD-S 1.6, learned from r²SCAN without spin), with D3(BJ) added. From 9 choices of reacting atoms it relaxed 260 poses with the bonds half made, tried to climb from 36 of them to saddles, and drove the bonds from 20 other starts, and found 54 paths, repeats included. The choices were of these sorts: at an OH bonded to three Al, with that group's own hydrogen; at an OH bonded to two Al, with that group's own hydrogen; at an OH bonded to three Al, with the proton of a neighbour, an OH bonded to two Al; at an OH bonded to two Al, with the proton of a neighbour, an OH bonded to two Al. A second learned potential made 192 further searches for saddles. 10 of the lowest paths were then tried in DFT. The record gives one that runs downhill from the gas if there is one, and otherwise the lowest, preferring those without side reactions. Each saddle has a negative curvature in DFT, and was followed down on both sides. A lower path, or another reaction altogether, may exist.", "zero_point_terms": "They are harmonic, from the vibrations of 13 atoms at and around the reacting bonds, with all the others held. Each is for r²SCAN+rVV10's own states, and needn't suit a method whose value is between others.", "warnings": "The optimiser's points go through the program's interface for dynamics, which can warn of a trajectory's energy whenever the search jumps to an unrelated structure. A real change of electronic state at a given structure shows against its single point, and is then listed as a doubt."}, "known_errors": ["This sort of step missed our check against measurements. Against 4 measured apparent activation energies, of silanes with silica's OH and of water with Al–CH₃, with zero-point terms added, r²SCAN+rVV10 was off by 0.27 eV on average (31% of their mean size), and too low in 2. On the same structures the error was 0.26 eV (30%) in HSE06-D3(BJ), 0.28 eV (33%) in rev-vdW-DF2, 0.48 eV (56%) in RPBE. Of 5 differences over 0.3 eV between those cases, r²SCAN+rVV10 had the right sign in 3, and was off by 0.45 eV (55%) on average. One reference was measured in supercritical CO₂, and one is our slope through two measured rates. No barrier of a metal precursor, or on a nitride, was checked. As a rough test of energies, one molecule's ligand exchanges in r²SCAN+rVV10 released this share of a whole cycle's measured heat, which includes the film's condensation: 72% for Al₂O₃.", "In 97 random steps of this kind, searched with one potential, a second search with twice the tries found a path more than 0.1 eV lower, or one with no barrier, in 16, where barriers averaged 0.9 eV. Three slower ones hadn't ended, and neither search can find a mechanism that wasn't among its routes.", "On our structures, mostly of non-metals, VASP's single points repeated 133 of r²SCAN+rVV10's barriers to 0.008 eV on average (1% of their mean size), and 159 reaction energies to 0.012 eV (1%). A finer k-mesh moved such values by under 0.01 eV on average (under 1%), and by 0.17 eV at most.", "Energies are electronic ones, extrapolated to no smearing, with no zero-point, thermal or entropy terms and no spin–orbit coupling. They hold for this slab and coverage, and the slab's size wasn't varied for this case."], "reacting_bonds": {"site_and_mechanism": "at an OH bonded to three Al, with that group's own hydrogen", "bonds_to_form": ["H135–C155"], "bonds_to_break": ["O114–H135", "Al154–C155"]}, "outcome": "One saddle was found on the path.", "values": [{"quantity": "barrier", "definition": "The energy of the saddle less that of the surface before the step. The path itself starts 0.04 eV above the latter, and no barrier between those two was calculated.", "eV": {"r²SCAN+rVV10": 0.99, "HSE06-D3(BJ)": 1.05, "rev-vdW-DF2": 0.99, "RPBE": 1.02, "ωB97M-V": 1.15}, "agreement": "The slab's 4 methods with dispersion span 0.16 eV, or 16% of r²SCAN+rVV10's value.", "zero_point_term_to_add_eV": {"r²SCAN+rVV10": -0.13}}, {"quantity": "reverse barrier", "definition": "The energy of the saddle less that of the path's end.", "eV": {"r²SCAN+rVV10": 1.72, "HSE06-D3(BJ)": 1.76, "rev-vdW-DF2": 1.72, "RPBE": 1.97, "ωB97M-V": 1.87}, "agreement": "The slab's 4 methods with dispersion span 0.15 eV, or 9% of r²SCAN+rVV10's value.", "zero_point_term_to_add_eV": {"r²SCAN+rVV10": -0.11}}, {"quantity": "reaction energy", "definition": "The energy of the products apart less that of the surface before the step. It's negative where the step releases energy. The surface after was relaxed from this path's end, and may not be in its lowest form.", "eV": {"r²SCAN+rVV10": -0.5, "HSE06-D3(BJ)": -0.48, "rev-vdW-DF2": -0.54, "RPBE": -1.05, "ωB97M-V": -0.5}, "agreement": "The slab's 4 methods with dispersion agree on the sign, and span 0.06 eV, or 12% of r²SCAN+rVV10's value. RPBE, without dispersion, has the same sign as r²SCAN+rVV10.", "zero_point_term_to_add_eV": {"r²SCAN+rVV10": -0.06}}, {"quantity": "reaction energy to the lowest product found", "definition": "The same equation's energy, to the lowest product of a separate search over sites and conformers, which a learned potential proposed and DFT relaxed. No path to that product was calculated. This case's series take this value. Its route or site, before it relaxed: with the Al set on two O of the face's, in a search over the places beside its anchor. In it O114 is bonded to H135, Al110 and Al100; O132 is bonded to Al154, Al106 and Al104; Al154 is bonded to O162, O121, O132 and O113.", "eV": {"r²SCAN+rVV10": -1.33, "HSE06-D3(BJ)": -1.3, "rev-vdW-DF2": -1.28, "RPBE": -1.59, "ωB97M-V": -1.32}, "agreement": "The slab's 4 methods with dispersion agree on the sign, and span 0.05 eV, or 4% of r²SCAN+rVV10's value. RPBE, without dispersion, has the same sign as r²SCAN+rVV10."}, {"quantity": "reaction energy before anything leaves", "definition": "The energy of the path's end less that of the surface before the step.", "eV": {"r²SCAN+rVV10": -0.72, "HSE06-D3(BJ)": -0.71, "rev-vdW-DF2": -0.73, "RPBE": -0.95, "ωB97M-V": -0.72}, "agreement": "The slab's 4 methods with dispersion agree on the sign, and span 0.02 eV, or 3% of r²SCAN+rVV10's value. RPBE, without dispersion, has the same sign as r²SCAN+rVV10.", "zero_point_term_to_add_eV": {"r²SCAN+rVV10": -0.02}}, {"quantity": "desorption energy of what leaves", "definition": "The energy of the products apart less that of the path's end. It includes the surface's relaxation afterwards, and no barrier to it was searched for.", "eV": {"r²SCAN+rVV10": 0.22, "HSE06-D3(BJ)": 0.23, "rev-vdW-DF2": 0.19, "RPBE": -0.1, "ωB97M-V": 0.23}, "agreement": "The slab's 4 methods with dispersion agree on the sign, and span 0.04 eV, or 18% of r²SCAN+rVV10's value. RPBE, without dispersion, has the opposite sign to r²SCAN+rVV10.", "zero_point_term_to_add_eV": {"r²SCAN+rVV10": -0.04}}], "rate_constants": {"about": "log₁₀ of rates in s⁻¹ over one saddle at one site, by harmonic transition-state theory. Each takes its method's energies, and r²SCAN+rVV10's quantum vibrations of the atoms that the zero-point terms cover, with those under 50 cm⁻¹ raised to that. The spread is that of the methods with dispersion. It isn't the whole error, since tunnelling, other paths, anharmonic motion and the other atoms' entropy are left out. None is given where a barrier is too low for the theory, or from a molecule that the method binds by under 3kT. They haven't been checked against measurements, and aren't rates of growth or etching.", "tables": [{"of": "From the surface before the step over the saddle.", "rates": [{"celsius": 100, "log10_per_second": {"r²SCAN+rVV10": 1.1, "HSE06-D3(BJ)": 0.3, "rev-vdW-DF2": 1.1, "RPBE": 0.7, "ωB97M-V": -1.0}, "spread_in_decades": 2.1}, {"celsius": 200, "log10_per_second": {"r²SCAN+rVV10": 3.6, "HSE06-D3(BJ)": 3.0, "rev-vdW-DF2": 3.6, "RPBE": 3.3, "ωB97M-V": 2.0}, "spread_in_decades": 1.6}, {"celsius": 300, "log10_per_second": {"r²SCAN+rVV10": 5.2, "HSE06-D3(BJ)": 4.8, "rev-vdW-DF2": 5.3, "RPBE": 5.0, "ωB97M-V": 3.9}, "spread_in_decades": 1.4}, {"celsius": 400, "log10_per_second": {"r²SCAN+rVV10": 6.4, "HSE06-D3(BJ)": 6.0, "rev-vdW-DF2": 6.4, "RPBE": 6.2, "ωB97M-V": 5.3}, "spread_in_decades": 1.1}]}, {"of": "Backwards from the path's end over the saddle. The molecule can desorb instead, so this doesn't rank gases by how readily they react.", "rates": [{"celsius": 100, "log10_per_second": {"r²SCAN+rVV10": -10.2, "HSE06-D3(BJ)": -10.8, "rev-vdW-DF2": -10.2, "RPBE": null, "ωB97M-V": -12.3}, "spread_in_decades": 2.1}, {"celsius": 200, "log10_per_second": {"r²SCAN+rVV10": -5.7, "HSE06-D3(BJ)": -6.1, "rev-vdW-DF2": -5.7, "RPBE": null, "ωB97M-V": -7.3}, "spread_in_decades": 1.6}, {"celsius": 300, "log10_per_second": {"r²SCAN+rVV10": -2.7, "HSE06-D3(BJ)": -3.1, "rev-vdW-DF2": null, "RPBE": null, "ωB97M-V": -4.1}}, {"celsius": 400, "log10_per_second": {"r²SCAN+rVV10": -0.6, "HSE06-D3(BJ)": -1.0, "rev-vdW-DF2": null, "RPBE": null, "ωB97M-V": -1.8}}]}]}, "states": {"about": "All of these are r²SCAN+rVV10's, unless a key names another method. An atom's number is its place in the cell, and a bonded neighbour is any atom within about 1.3 times the sum of the covalent radii, which at a saddle can be a mere contact. Energies count from the surface before the step, with any arriving gas far away. An imaginary wavenumber is from DFT's curvature along a direction that the optimiser's model gave, so its size is a lower limit. Stiff vibrations are the harmonic ones above 1300 cm⁻¹, of the atoms around the reacting bonds alone. A slab's gap and edges are those of the whole thin slab at its k-points, surface states and underside included, so they aren't the material's own. Where a molecule has no bound empty level, its LUMO is a state of its box. The dipole is the whole cell's, and is positive where its positive end is on top.", "in_order": [{"state": "the surface before the step", "is": "a minimum", "energy_eV": 0.0, "lengths_Å": {"H135–C155": 4.11, "O114–H135": 0.99, "Al154–C155": 1.97}, "stiff_vibrations_per_cm": [1446, 1455, 2992, 3051, 3079, 3388, 3552], "bonded_neighbours_Å": {"O114": "H135 0.99, Al110 1.86, Al154 1.90, Al100 2.17", "H135": "O114 0.99", "Al154": "O121 1.77, O162 1.80, O114 1.90, O128 2.31, C155 1.97", "C155": "H156 1.09, H158 1.10, H157 1.10, Al154 1.97"}, "bader_charges_e": {"O114": -1.54, "H135": 0.64, "Al154": 2.53, "C155": -0.67}, "gap_eV": {"r²SCAN+rVV10": 4.88, "HSE06-D3(BJ)": 5.53}, "band_edges_from_the_vacuum_eV": {"r²SCAN+rVV10": {"highest_filled": -5.76, "lowest_empty": -0.88}, "HSE06-D3(BJ)": {"highest_filled": -6.45, "lowest_empty": -0.92}}, "dipole_e_Å": 0.45}, {"state": "the path's start", "is": "a minimum", "energy_eV": 0.04, "lengths_Å": {"H135–C155": 2.09, "O114–H135": 0.96, "Al154–C155": 1.98}, "other_bonds_since_the_reactants": "O114–Al154 parted"}, {"state": "the saddle", "is": "a saddle", "energy_eV": 0.99, "lengths_Å": {"H135–C155": 1.4, "O114–H135": 1.23, "Al154–C155": 2.18}, "angles_deg": {"O114–H135–C155": 163, "Al154–C155–H135": 56}, "imaginary_wavenumber_per_cm": 1144, "stiff_vibrations_per_cm": [1421, 1446, 1762, 3009, 3078, 3103, 3463], "bonded_neighbours_Å": {"O114": "H135 1.23, Al110 1.80, Al100 1.96, Al154 2.01", "H135": "O114 1.23, C155 1.40, Al154 1.82", "Al154": "O162 1.74, O121 1.74, O128 1.87, O114 2.01, H135 1.82, C155 2.18", "C155": "H156 1.09, H158 1.09, H157 1.10, H135 1.40, Al154 2.18"}, "bader_charges_e": {"O114": -1.59, "H135": 0.45, "Al154": 2.57, "C155": -0.58}, "gap_eV": {"r²SCAN+rVV10": 4.96, "HSE06-D3(BJ)": 5.59}, "dipole_e_Å": 0.56}, {"state": "the path's end", "is": "a minimum", "energy_eV": -0.72, "lengths_Å": {"H135–C155": 1.09, "O114–H135": 3.05, "Al154–C155": 4.01}, "bonded_neighbours_Å": {"O114": "Al154 1.74, Al110 1.77, Al100 1.96", "H135": "C155 1.09", "Al154": "O162 1.69, O114 1.74, O121 1.74, O128 1.85", "C155": "H158 1.09, H156 1.09, H135 1.09, H157 1.09"}, "bader_charges_e": {"O114": -1.71, "H135": 0.03, "Al154": 2.57, "C155": -0.01}, "gap_eV": {"r²SCAN+rVV10": 5.13, "HSE06-D3(BJ)": 5.85}, "dipole_e_Å": 0.56, "other_bonds_since_the_reactants": "Al100–O128 parted"}, {"state": "the surface after the step", "is": "a minimum", "stiff_vibrations_per_cm": [3475], "bonded_neighbours_Å": {"O114": "Al154 1.74, Al110 1.77, Al100 1.95", "Al154": "O162 1.69, O114 1.74, O121 1.74, O128 1.85"}, "bader_charges_e": {"O114": -1.71, "Al154": 2.57}, "gap_eV": {"r²SCAN+rVV10": 5.14, "HSE06-D3(BJ)": 5.88}, "band_edges_from_the_vacuum_eV": {"r²SCAN+rVV10": {"highest_filled": -5.91, "lowest_empty": -0.77}, "HSE06-D3(BJ)": {"highest_filled": -6.7, "lowest_empty": -0.83}}, "dipole_e_Å": 0.54, "other_bonds_since_the_reactants": "Al100–O128 parted"}, {"state": "the leaving gas", "is": "a molecule of CH₄", "lengths_Å": {"H135–C155": 1.09}, "bonded_neighbours_Å": {"H135": "C155 1.09", "C155": "H156 1.09, H158 1.09, H157 1.09, H135 1.09"}, "bader_charges_e": {"H135": -0.01, "C155": 0.02}, "homo_lumo_gap_eV": {"r²SCAN+rVV10": 9.74, "HSE06-D3(BJ)": 10.18}}]}, "structures": {"about": "Positions in Å of the reacting groups and the atoms that hold them, with the vacuum along +z. The slab is periodic in its plane, so two bonded atoms may be printed a cell apart. The minima and saddles are r²SCAN+rVV10's.", "the path's start": "Al100 1.73 5.21 11.32; Al110 2.70 7.81 11.71; O114 1.56 6.69 12.50; O121 0.67 4.30 12.64; O128 3.16 4.58 12.79; H135 1.39 6.69 13.44; Al154 1.76 4.37 14.01; C155 1.57 5.84 15.33; H156 1.50 5.41 16.34; H157 0.67 6.45 15.22; H158 2.42 6.53 15.35; O162 2.07 2.89 14.88", "the saddle": "Al100 1.73 5.20 11.24; Al110 2.68 7.76 11.76; O114 1.66 6.57 12.65; O121 0.67 4.30 12.58; O128 3.22 4.63 12.71; H135 1.24 6.68 13.79; Al154 1.73 4.93 13.80; C155 0.93 6.45 15.14; H156 0.12 5.83 15.50; H157 0.52 7.47 15.10; H158 1.73 6.47 15.89; O162 2.19 3.79 15.04", "the path's end": "Al100 1.71 5.23 11.18; Al110 2.66 7.74 11.77; O114 1.64 6.56 12.61; O121 0.69 4.28 12.56; O128 3.26 4.58 12.86; H135 1.26 8.43 14.99; Al154 1.71 5.17 13.66; C155 0.42 8.38 15.69; H156 -0.21 7.53 15.42; H157 -0.16 9.30 15.66; H158 0.80 8.23 16.70; O162 1.68 5.14 15.35"}, "run_times": ["search for the lowest product with the learned potential PET-MAD and D3(BJ), 2 runs (169 to 174 atoms): 713 to 775 s each on 16 vCPUs (AMD EPYC).", "first guesses at the step's saddles with the learned potential PET-MAD and D3(BJ), 2 runs (169 to 174 atoms): 635 to 691 s each on 16 vCPUs (AMD EPYC).", "relaxations with a learned potential, and not DFT, 2 runs (164 to 169 atoms): 13 to 53 s each on one shared H100.", "checks of the proposed structures with the learned potential PET-MAD and D3(BJ), 3 runs (169 to 174 atoms): 67 to 207 s each on 8 vCPUs (AMD EPYC).", "r²SCAN+rVV10 relaxation in our DFT code, with the learned potential PET-MAD choosing the steps, 14 runs (154 to 169 atoms): 34 to 133 s each on 16 vCPUs (AMD EPYC, Intel Xeon).", "r²SCAN+rVV10 single point in our DFT code, with a search for lower electronic states, 18 runs (154 to 169 atoms): 43 to 159 s each on 16 vCPUs (AMD EPYC, Intel Xeon).", "r²SCAN+rVV10 relaxation of a molecule in our DFT code, with the learned potential PET-MAD choosing the steps, 3 runs (5 to 20 atoms): 15 to 46 s each on 8 vCPUs (AMD EPYC, Intel Xeon).", "r²SCAN+rVV10 single point of a molecule in our DFT code, with a search for lower electronic states, 3 runs (5 to 20 atoms): 17 to 35 s each on 8 vCPUs (AMD EPYC, Intel Xeon).", "relaxations with the learned potential PET-MAD and D3(BJ), 2 runs (164 to 169 atoms): 256 to 317 s each on 16 vCPUs (AMD EPYC, Intel Xeon).", "search for the step's paths with the learned potential PET-MAD and D3(BJ) (169 atoms): 4,573 s on 16 vCPUs (Intel Xeon).", "searches for saddles and their ends with a learned potential, and not DFT, 3 runs (169 atoms): 37 to 284 s each on one shared H100.", "turning groups about their bonds, with no energies: 2 s on 4 vCPUs (Intel Xeon).", "r²SCAN+rVV10 search for saddles and their ends in our DFT code, with the learned potential PET-MAD choosing the steps (169 atoms): 1,764 s on 16 vCPUs (AMD EPYC).", "rev-vdW-DF2 single point in our DFT code, with a search for lower electronic states, 2 runs (164 to 169 atoms): 49 to 95 s each on 16 vCPUs (AMD EPYC, Intel Xeon).", "RPBE single point in our DFT code, with a search for lower electronic states, 2 runs (164 to 169 atoms): 32 to 320 s each on 16 vCPUs (AMD EPYC, Intel Xeon).", "HSE06-D3(BJ) single point in our DFT code, with a search for lower electronic states (164 atoms): 28 s on one H100.", "ωB97M-V single point in our DFT code, with a search for lower electronic states (164 atoms): 33 s on one H100.", "rev-vdW-DF2 single point of a molecule in our DFT code, with a search for lower electronic states (5 atoms): 11 s on 8 vCPUs (AMD EPYC).", "RPBE single point of a molecule in our DFT code, with a search for lower electronic states (5 atoms): 7 s on 8 vCPUs (AMD EPYC).", "HSE06-D3(BJ) single point of a molecule in our DFT code, with a search for lower electronic states (5 atoms): 12 s on 8 vCPUs (AMD EPYC).", "ωB97M-V single point of a molecule in our DFT code, with a search for lower electronic states (5 atoms): 30 s on 8 vCPUs (AMD EPYC).", "HSE06-D3(BJ) single point in our DFT code, with a search for lower electronic states (169 atoms): 17 s on one H200.", "ωB97M-V single point in our DFT code, with a search for lower electronic states (169 atoms): 23 s on one H200.", "rev-vdW-DF2 single points on 3 structures in our DFT code, with a search for lower electronic states (169 atoms): 159 s on 16 vCPUs (AMD EPYC).", "RPBE single points on 3 structures in our DFT code, with a search for lower electronic states (169 atoms): 156 s on 16 vCPUs (AMD EPYC).", "HSE06-D3(BJ) single points on 3 structures in our DFT code, with a search for lower electronic states (169 atoms): 42 s on one H200.", "ωB97M-V single points on 3 structures in our DFT code, with a search for lower electronic states (169 atoms): 61 s on one H200.", "r²SCAN+rVV10 force constants by finite differences in our DFT code, 4 runs (164 to 169 atoms): 461 to 669 s each on 16 vCPUs (AMD EPYC).", "r²SCAN+rVV10 force constants by finite differences in our DFT code (5 atoms): 54 s on 8 vCPUs (AMD EPYC)."]}